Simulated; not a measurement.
{"molecule": "InMe3", "what": "The cross section and rate for the ionisation of trimethylindium (TMIn) by electrons, with its polarisability, in the gas", "formula": "C3H9In", "ligands": {"Me": "methyl"}, "about": "Each species is calculated as one molecule in vacuum, in its lowest form found. Molecules are chosen to fill series, and some have never been made.", "series": ["The ions of MMe3, in the gas", "The ions of InMe2X, in the gas", "The ions of InX3, in the gas", "The ions of InCp₃₋ₙMeₙ, in the gas", "The ions of In(allyl)₃₋ₙMeₙ, in the gas", "The ions of InH₃₋ₙMeₙ, in the gas", "The ions of InMeₙ, in the gas", "The ions of InMe₃₋ₙEtₙ, in the gas", "The ions of InMe₃₋ₙ(iPr)ₙ, in the gas", "The ions of InMe₃₋ₙ(tBu)ₙ, in the gas", "The ions of InMe₃₋ₙ(CF3)ₙ, in the gas", "The ions of InMe₃₋ₙ(vinyl)ₙ, in the gas", "The ions of InMe₃₋ₙ(SiH3)ₙ, in the gas", "The ions of InMe₃₋ₙFₙ, in the gas", "The ions of InMe₃₋ₙClₙ, in the gas", "The ions of InMe₃₋ₙBrₙ, in the gas", "The ions of InMe₃₋ₙIₙ, in the gas", "The ions of InMe₃₋ₙ(NCO)ₙ, in the gas", "The ions of InMe₃₋ₙ(NH2)ₙ, in the gas", "The ions of InMe₃₋ₙ(NHMe)ₙ, in the gas", "The ions of InMe₃₋ₙ(NMe2)ₙ, in the gas", "The ions of InMe₃₋ₙ(NEtMe)ₙ, in the gas", "The ions of InMe₃₋ₙ(OH)ₙ, in the gas", "The ions of InMe₃₋ₙ(OMe)ₙ, in the gas", "The ions of InMe₃₋ₙ(OEt)ₙ, in the gas", "The ions of InMe₃₋ₙ(OiPr)ₙ, in the gas", "The ions of InMe₃₋ₙ(SH)ₙ, in the gas", "The ions of InMe₃₋ₙ(SMe)ₙ, in the gas", "The ions of InMe₃₋ₙ(O2CH)ₙ, in the gas", "The ions of InMe₃₋ₙ(OAc)ₙ, in the gas", "The ions of InMe₃₋ₙ(acac)ₙ, in the gas"], "method": {"structure": "The lowest form found of the neutral, a singlet, from starts that the learned potential OrbMol-v2 proposed. It was relaxed in ωB97X-D3(BJ), in PySCF.", "cross_section": "The binary-encounter-Bethe (BEB) model of Kim and Rudd (Phys. Rev. A 50, 3954), a formula with no fitted constant, on the binding and kinetic energies of Hartree–Fock orbitals from PySCF 2.15.1. Those are in def2-TZVP. The level with the largest share (100%) of the orbital that ωB97X-D3(BJ)'s ion lacks is moved to ωB97M-V's vertical ionisation energy, as is any that lies above that, and the others keep Hartree–Fock's energies, which are often too deep. The rates depend strongly on those levels, so they're rougher than the peak. It's the total over all the ions that a collision gives, but leaves out excitation followed by autoionisation. Orbitals of like energies are listed together. Atoms beyond Ne have that basis uncontracted, and SBKJC core potentials, after Huo and Kim (Chem. Phys. Lett. 319, 576). Ionisation from those cores is left out.", "on_G₀W₀'s_levels": "The same sum, on ωB97X-D3(BJ)'s orbitals in that basis, with their binding energies from PySCF's G₀W₀ (density-fitted, by analytic continuation), and with no level moved. Each estimates a band of the photoelectron spectrum, without spin–orbit coupling, though beyond about 20 eV a real band often breaks up into satellites. Levels that DFT puts deeper than 40 eV only keep DFT's energies, and are marked so. A level's make-up is Löwdin's, in the free atoms' orbitals.", "dipole_and_polarisability": "ωB97M-V without its VV10 term, in PySCF, with all electrons in x2c-TZVPPall and diffuse functions. The polarisability is the electronic part alone, from the dipole in small static fields."}, "checks_against_measurements": ["On 13 measured peak cross sections of main-group molecules (etchants, CO2 and halides of Si, Ga, Ge and Sn), BEB on Hartree–Fock's levels is off by a mean of 1.54 Å² (20.6%), and it misses the limits that were set beforehand (20% in values, 50% in their differences, and 85% of those with the right sign). Its mean signed error is -9.8%, and its largest is 3.71 Å². Its differences between related molecules are 38% off, and 10 of the 11 that are clearly not zero have the right sign. On those 13, BEB on G₀W₀'s levels is off by 22.7%, and misses the limits too. On 7 more (alcohols, oxides of nitrogen and C2H2), which are too few to judge, the two are off by 12.5% and 20.6%, or 16.1% and 19.5% with a rough value for SiMe4.", "The rates, and the cross sections away from the peak, aren't checked.", "On 240 measured photoelectron bands up to 20 eV, of 50 small closed-shell molecules with no metal (matched in order), G₀W₀ is off by a mean of 0.24 eV (1.6%) and at most 1.0 eV, which passes the limit of 3% that was set beforehand. On 58 measured first bands of closed shells, many with heavy atoms, G₀W₀ is off by a mean of 0.15 eV (1.3%) and at most 0.5 eV, which passes the limit of 3% that was set beforehand. Radicals' aren't checked.", "On 16 measured polarisabilities (of hydrides, halides, three metallocenes and OsO4), ωB97M-V is off by a mean of 0.31 Å³ (3.6%), which passes the limit of 6% that was set beforehand, as do its trends. It had no case like this one, so this counts as unchecked."], "vertical_ionisation_energy_eV": {"ωB97M-V": 9.08, "PBE0-D3(BJ)": 8.84, "r²SCAN-D4": 8.68, "B2GP-PLYP-D3(BJ)": 8.97, "CCSD(T)": 9.1}, "Hartree–Fock_orbitals_[binding_eV,kinetic_eV,electrons]": [[9.7, 31.6, 4, "moved to the ionisation energy"], [13.5, 23.7, 2], [14.4, 25.4, 12], [24.3, 40.9, 6], [27.3, 116.2, 10], [96.6, 89.6, 6], [143.8, 59.7, 2], [304.6, 436.0, 6]], "BEB_cross_section_Å²": {"10 eV": 0.307, "12 eV": 0.993, "15 eV": 2.19, "20 eV": 5.36, "30 eV": 9.47, "50 eV": 12.9, "70 eV": 13.6, "100 eV": 13.2, "200 eV": 10.5, "500 eV": 6.27, "1000 eV": 3.84}, "its_peak": {"eV": 72, "Å²": 13.6}, "BEB_rate_coefficient_for_Maxwellian_electrons_m³_per_s": {"kT = 2 eV": {"value": 4.8e-16, "with_the_methods'_highest_and_lowest_ionisation_energies": [4.8e-16, 6.2e-16]}, "kT = 3 eV": {"value": 3.4e-15, "with_the_methods'_highest_and_lowest_ionisation_energies": [3.4e-15, 4e-15]}, "kT = 5 eV": {"value": 2e-14, "with_the_methods'_highest_and_lowest_ionisation_energies": [2e-14, 2.2e-14]}, "kT = 10 eV": {"value": 9.8e-14, "with_the_methods'_highest_and_lowest_ionisation_energies": [9.8e-14, 1e-13]}}, "on_G₀W₀'s_levels": {"G₀W₀_levels_[binding_eV,kinetic_eV,electrons,make-up]": [[9.2, 33.0, 4, "77% C 2p"], [12.9, 24.4, 2, "57% C 2p, 33% In 5s"], [13.6, 26.0, 12, "58% C 2p, 38% H 1s"], [21.4, 45.5, 6, "44% C 2s, 36% H 1s"], [23.8, 106.9, 6, "86% In 4d"], [23.8, 120.7, 4, "99% In 4d"], [84.4, 89.9, 6, "100% In 4p", "DFT's"], [127.5, 60.5, 2, "98% In 4s", "DFT's"], [278.8, 435.6, 6, "99% C 1s", "DFT's"]], "BEB_cross_section_Å²": {"10 eV": 0.234, "12 eV": 0.878, "15 eV": 2.46, "20 eV": 5.81, "30 eV": 10.4, "50 eV": 14.1, "70 eV": 14.7, "100 eV": 14.3, "200 eV": 11.4, "500 eV": 6.76, "1000 eV": 4.14}, "its_peak": {"eV": 72, "Å²": 14.7}, "BEB_rate_coefficient_for_Maxwellian_electrons_m³_per_s": {"kT = 2 eV": 4.7e-16, "kT = 3 eV": 3.5e-15, "kT = 5 eV": 2.1e-14, "kT = 10 eV": 1.1e-13}, "agreement": "Its first level, at 9.24 eV, is 1% above ωB97M-V's vertical ionisation energy without its spin–orbit shift. Its peak is 8% above that on Hartree–Fock's levels, and its rate at kT = 3 eV is 3% above theirs."}, "in_ωB97M-V": {"dipole_moment_D": 0.01, "mean_polarisability_Å³": 11.6}, "atoms_in_ωB97X-D3(BJ)_Å": "In 0.000 0.000 0.000; C -2.073 -0.585 -0.005; H -2.199 -1.511 0.581; H -2.418 -0.799 -1.029; H -2.723 0.187 0.433; C 0.681 1.674 1.174; H -0.148 2.197 1.674; H 1.217 2.396 0.537; H 1.391 1.332 1.945; C 1.440 -1.117 -1.151; H 2.100 -1.686 -0.475; H 0.960 -1.830 -1.838; H 2.082 -0.440 -1.737", "run_times": ["ωB97X-D3(BJ) relaxations of a neutral species, with its vibrations, and its single points in four functionals and with spin–orbit coupling, and its ions at that structure, its Hartree–Fock orbitals and its dipole in small fields, in PySCF (13 atoms): 327 s on 4 vCPUs (Intel Xeon).", "ωB97X-D3(BJ) single points of a neutral and its cation, with the neutral's Hartree–Fock orbitals and G0W0 levels, in PySCF (13 atoms): 26 s on 4 vCPUs (AMD EPYC)."]}